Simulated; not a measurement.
{"formula": "C6HN2OS4", "space_group": "Fdd2", "property": "relaxed structure and formation energy", "method": {"name": "r²SCAN+rVV10", "program": "dft", "known_error": "On molecular and organic crystals with hydrogen in our tests, none with a Hubbard U, it put 14 formation energies 0.1 eV per atom below their measured enthalpies, and made volumes 5% too small, on average. Its competing phases and elements may have used any of our builds. Put on one zero, their energies agreed within 0.13 meV per atom in nine of ten, but about one magnetic run in fifty ended in another state."}, "notes": ["The hull is built from a list of measured and predicted phases of these elements, in the same method. Most of those were relaxed by a learned potential and then loosely by DFT, which in a few left the potential's cell as it was.", "The states at the Fermi level are averaged over about 0.1 eV.", "The cohesive energy is relative to free atoms, and not to free molecules.", "An organic compound can lie far above the hull and still keep, since its bonds change only over high barriers.", "The groups are judged by their atoms' distances, and leave out bonds to metals.", "A label such as C1 counts that element's sites, in the structure's order.", "The formation energy is relative to graphite, H₂ molecules, O₂ molecules, N₂ molecules and orthorhombic S₈.", "Without a U, r²SCAN+rVV10 can turn an insulating salt or complex with moments into a metal.", "r²SCAN+rVV10 can give a metal moments that are too large, or that the real one lacks, and can choose the wrong order."], "caution": "Some of these results are doubtful; see the notes after them.", "structure": {"cell": {"a": 26.401, "b": 29.541, "c": 3.865}, "sites": [["C", "16b", 0.0337, 0.1853, 0], ["C", "16b", 0.0522, 0.2283, 0.0763], ["C", "16b", 0.0619, 0.1525, 0.8059], ["C", "16b", 0.1006, 0.2392, 0.9602], ["C", "16b", 0.1117, 0.1635, 0.6646], ["C", "16b", 0.1191, 0.4581, 0.0133], ["H", "16b", 0.0301, 0.252, 0.2269], ["O", "16b", 0.1144, 0.3876, 0.7192], ["N", "16b", 0.0407, 0.1122, 0.7537], ["N", "16b", 0.0732, 0.4713, 0.915], ["S", "16b", 0.015, 0.3963, 0.4159], ["S", "16b", 0.0255, 0.3324, 0.6323], ["S", "16b", 0.0569, 0.0218, 0.5219], ["S", "16b", 0.1218, 0.0409, 0.7885]], "relaxed_in": "r²SCAN+rVV10", "before_relaxation": {"source": "a measured one from the Crystallography Open Database", "space_group": "Fdd2", "cell": {"a": 27.876, "b": 31.252, "c": 4}, "sites": [["C", "16b", 0.035, 0.1859, 0], ["C", "16b", 0.0528, 0.2284, 0.0698], ["C", "16b", 0.0633, 0.1536, 0.82], ["C", "16b", 0.1, 0.2393, 0.9609], ["C", "16b", 0.1128, 0.1644, 0.6811], ["C", "16b", 0.1188, 0.459, 0.027], ["H", "16b", 0.0318, 0.2491, 0.2018], ["O", "16b", 0.1135, 0.3894, 0.7456], ["N", "16b", 0.0443, 0.1135, 0.7713], ["N", "16b", 0.0738, 0.4711, 0.936], ["S", "16b", 0.011, 0.3949, 0.4307], ["S", "16b", 0.0236, 0.3317, 0.6272], ["S", "16b", 0.0579, 0.021, 0.5423], ["S", "16b", 0.1231, 0.0407, 0.7802]]}}, "values": {"formation_energy_eV_per_atom": 0.134, "energy_above_hull_meV_per_atom": 340, "cohesive_energy_eV_per_atom": 5.1, "band_gap_eV": 0.0, "states_at_fermi_level_per_eV_per_atom": 0.29, "unenhanced_sommerfeld_coefficient_mJ_per_K2_per_mol_of_atoms": 0.69, "density_g_per_cm3": 2.16, "volume_Å3_per_atom": 13.46, "magnetic_order": "ferromagnetic", "kind_of_order_is_decided_in_this_method": false, "net_moment_μB_per_formula_unit": 1.0, "covalent_groups_of_non_metals_per_formula_unit": {"C6HN2OS4": 1}, "dimensions_of_bonding": 0, "is_polar": true, "nearest_neighbours_Å": {"C–H": 1.08, "C–O": 1.25, "C–N": 1.33, "C–C": 1.39, "N–S": 1.61, "C–S": 1.72}, "neighbours": {"C1 and C4": "2 C at 1.39 to 1.44 Å (122 to 123° apart) and 1 S at 1.72 to 1.73 Å", "C2": "1 H at 1.08 Å and 2 C at 1.39 Å (C–C–C 118°)", "C3 and C6": "1 N at 1.33 Å and 2 C at 1.43 to 1.46 Å", "C5": "1 O at 1.25 Å and 2 C at 1.46 Å", "H": "1 C at 1.08 Å", "O": "1 C at 1.25 Å", "N1 and N2": "1 C at 1.33 Å and 1 S at 1.61 to 1.62 Å (C–N–S 116 to 117°)", "S1 and S3": "1 N at 1.61 to 1.62 Å and 1 S at 2.08 Å (N–S–S 98 to 99°)", "S2 and S4": "1 C at 1.72 to 1.73 Å and 1 S at 2.08 Å (C–S–S 91 to 92°)"}, "lowest_mixture_of_other_formulas": [{"formula": "C", "share_of_atoms": 0.357}, {"formula": "C3H3O3N3", "space_group": "C2/c", "share_of_atoms": 0.286, "formation_energy_eV_per_atom": -0.711, "structure_is_from": "the Materials Project"}, {"formula": "S", "share_of_atoms": 0.286}, {"formula": "N2", "space_group": "P4_2/mnm", "share_of_atoms": 0.071, "formation_energy_eV_per_atom": -0.047, "structure_is_from": "the Materials Project"}], "energy_above_that_mixture_meV_per_atom": 340}, "measured": ["The calculation began from the structure of COD 7110246 (doi:10.1039/c3cc46686h).", "Measured: volume 15.56 Å³/atom (296 K, diffraction)."], "notes_on_the_results": {"notes": ["DFT reaches this structure both by itself and after a learned potential has taken the relaxation's first steps. No distortion of lower symmetry was looked for, except any that an order of spins or orbitals brings, so the crystal may be unstable against one.", "Its volume ends 14% smaller than in the measured structure from which it began. The calculation leaves out thermal and zero-point expansion.", "The strongest bonds, judged by their lengths, form separate C₆HON₂S₄ groups, and the shortest contact between those is H–H at 2.51 Å. Between atoms other than H it is N–S at 2.85 Å.", "The magnetic order is undecided, since a rougher run with opposed spins, which are slight within the atomic spheres, ended near or below parallel spins and wasn't followed up.", "Its Fermi level lies about 0.4 eV above a gap of about 0.8 eV, with 4 electrons between them for every 56 atoms."]}, "run_times": {"relaxation_and_ground_state": ["The learned potential PET-MAD, first guess at the structure, which DFT may not use (56 atoms): 38 s on 4 vCPUs (AMD EPYC).", "r²SCAN+rVV10 single point, 11 runs: from 29 s (56 atoms, 12 k-points, spin-polarised) to 3.4 min (112 atoms, 40 k-points, spin-polarised, light settings) on 16 vCPUs, summing to 13 min.", "r²SCAN+rVV10 relaxation, 6 runs (56 atoms): from 41 s (20 k-points, spin-polarised, 9 steps) to 2.7 min (80 k-points, spin-polarised, 12 steps) on 16 vCPUs, summing to 9.5 min.", "r²SCAN+rVV10 single point with band energies, 2 runs (56 atoms, 135 k-points, spin-polarised): 1.8 min (bands at 70 k-points) and 5.0 min (bands at 43 k-points) on 16 vCPUs.", "Together these used 7.9 vCPU-hours."]}}